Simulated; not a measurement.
{"formula": "SmZnSn", "space_group": "P6_3/mmc", "property": "surface energy and work function", "of": {"face": "(1 0 -1 4)", "termination": "Zn, with Sn at 0.28 Å, Sn at 0.49 Å, Zn at 0.77 Å and 4 Sm at 0.86 Å beneath it as cut"}, "method": {"name": "r²SCAN on a slab", "program": "our DFT code", "known_error": "In our r²SCAN tests, work functions were 0.2 eV too low on average and up to 0.7 (37 faces of 16 crystals), and five elements' mean surface energies within 21% of measurement; compounds' are untested."}, "notes": ["The surface stress is rough: in our test on one face of a metal, it went from 0.8 to 1.9 N/m with the mesh and the thickness.", "The cut breaks 11.8 Sm–Sn (3.22 to 3.41 Å), 11.8 Sm–Zn (3.00 to 3.68 Å), 3.9 Zn–Sn (2.69 Å) and 2.0 Zn–Zn (2.99 Å) bonds per nm², for the two new faces together.", "The slab is bare and stoichiometric. A learned potential (PET-OMat) chose its cut and starting positions, from which r²SCAN relaxed it. A reconstruction may have been missed, and no other thickness was tried.", "The values leave out spin–orbit coupling.", "The remaining notes are on the crystal's structure and ground state.", "Sm is calculated as trivalent, with its 4f electrons held in the core, so their moment and levels are left out. Its PAW file is pslibrary's, regenerated with an added f projector that was set by agreement with VASP.", "The ground state's values with spin–orbit coupling are our DFT code's without it, plus the changes that VASP finds in r²SCAN, since our DFT code can't add it with our PAW files that hold 4f electrons in the core."], "caution": "Some of these results are doubtful; see the notes after them.", "values": {"surface_energy_J_per_m2": 1.04, "work_function_eV": 4.04, "tensile_surface_stress_averaged_over_directions_N_per_m": 1.1, "outer_atoms_move_out_from_slab_middle_A": {"Zn": -0.53}}, "structure": {"cell": {"a": 4.498, "c": 16.429}, "sites": [["Sm", "2a", 0, 0, 0], ["Sm", "2b", 0, 0, 0.25], ["Zn", "4f", "1/3", "2/3", 0.159], ["Sn", "4f", "1/3", "2/3", 0.6157]], "relaxed_in": "r²SCAN", "starting_structure": "a calculated one from the Materials Project", "slab": {"atoms": 48, "thickness_A": 11.3, "surface_cell": {"a": 4.5, "b": 22.64, "gamma": 90.0}}}, "ground_state": {"method": "r²SCAN", "program": "our DFT code", "energy_above_hull_meV_per_atom": 0, "magnetic_order_without_4f_moments": "none"}, "notes_on_the_results": {"notes": ["Relaxing moves Zn atoms by up to 1.1 Å, so the values are of a face that has rearranged, and may no longer end as it was cut."]}, "run_times": {"this_property": ["The learned potential PET-OMat, first guess at the structure, which DFT may not use (12 atoms): 10 s on 4 vCPUs (AMD EPYC).", "The learned potential PET-OMat, screening and relaxations of candidate slabs, 3 runs (at most 112 atoms): from 34 s (1 face) to 5.6 min (14 faces) on 16 vCPUs (AMD EPYC), summing to 7.0 min.", "Our DFT code, r²SCAN relaxation in a fixed cell, 5 runs (cell with vacuum): from 16 s (12 atoms, 81 k-points, 5 steps) to 1.8 min (36 atoms, 27 k-points, 7 steps) on 16 vCPUs (AMD EPYC), summing to 5.2 min.", "Our DFT code, r²SCAN single point, 8 runs: from 8 s (12 atoms, 676 k-points) to 85 s (12 atoms, 897 k-points) on 16 vCPUs (AMD EPYC), summing to 7.2 min.", "Our DFT code, r²SCAN single point (12 atoms, 169 k-points, cell with vacuum): 46 s on 4 vCPUs (AMD EPYC).", "Together these used 5.2 vCPU-hours.", "These runs were for 5 cuts of its faces together."]}}